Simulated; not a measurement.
{"formula": "Fe4Co", "space_group": "R-3m", "property": "orbital make-up of the electronic states", "method": {"name": "r²SCAN, with Löwdin's projections of the states", "program": "our DFT code", "known_error": "In our tests on 61 crystals, our DFT code and VASP agreed within 0.05 eV on a centre and 1 point on a share nine times in ten, but another choice of orbitals often changes a share by 10 to 60% of itself, and typically moves a centre by 0.1 eV, or by 0.3 for an early metal's d and 0.7 for a metal's p."}, "notes": ["Our DFT code projects the states on free atoms' orbitals, made orthogonal by Löwdin's method, and our own script averages over energy, so counts and shares are approximate.", "A shell's centre is the mean energy of the middle 80% of its filled states, over all its element's atoms, and its marks are the means around their 10% and 90% points. Its count includes its share of the bonds, so a formally empty shell has one too.", "Energies are from the Fermi level, and states are counted down to −12 eV. A shell may have gaps between its marks, so its centre is a mean and needn't be a level. Weight in a distant band can pull a mark far out, and the centre too.", "Densities of states are of both spins, and are converged to about 5%, except beside narrow peaks and in dips. Those at the Fermi level are averaged over about 0.1 eV, so beside a steep edge they take in its tail.", "The rest of the states lies in shells that aren't named, such as most elements' outer s, or in no orbital, as between the atoms. Most metals' empty p shells aren't projected on, so their neighbours' counts and shares take in part of that weight.", "The remaining notes are on the crystal's structure and ground state.", "r²SCAN puts the magnetic metals Cr, Fe and Co too low in energy beside many of their compounds, so one that has been made can seem unstable, most of all where that element is among its competing phases.", "r²SCAN can give a metal moments that are too large, or that the real one lacks, and can choose the wrong order."], "caution": "The crystal's structure or ground state is in some doubt; see the notes after the results.", "values": {"filled_shells": {"Fe 3d": {"electrons_per_atom": 6.8, "centre_eV": -2.49, "lower_mark_eV": -4.6, "upper_mark_eV": -0.8}, "Co 3d": {"electrons_per_atom": 7.8, "centre_eV": -2.6, "lower_mark_eV": -4.6, "upper_mark_eV": -1.2}}, "states_at_the_fermi_level_per_eV_per_atom": 0.37, "mean_states_per_eV_per_atom_in_ranges_from_the_fermi_level": {"−1.5 to 0 eV": 1.22, "−0.3 to 0 eV": 0.53, "0 to 0.3 eV": 0.34, "0 to 1.5 eV": 0.55}, "shares_at_the_fermi_level_percent": {"Fe 3d": 72, "Co 3d": 7, "the rest": 20}, "states_at_the_fermi_level_per_eV_per_atom_of_its_element": {"Fe 3d": 0.33, "Co 3d": 0.13}}, "structure": {"cell": {"a": 4.012, "c": 12.409}, "sites": [["Fe", "6c", 0, 0, 0.1968], ["Fe", "6c", 0, 0, 0.3986], ["Co", "3a", 0, 0, 0]], "relaxed_in": "r²SCAN", "starting_structure": "a calculated one from the Alexandria database"}, "ground_state": {"method": "r²SCAN", "program": "our DFT code", "energy_above_hull_meV_per_atom": 7, "magnetic_order": "ferromagnetic"}, "notes_on_the_results": {"notes": ["Within 1.5 eV of the Fermi level the density of states, per eV and atom and averaged over about 0.1 eV, is highest (1.93) at the lower end of that range. Within 1.5 eV of the Fermi level it is lowest (0.33) at +0.35 eV.", "The remaining notes are on the crystal's structure and ground state.", "The crystal lies 7 meV per atom above another structure of this formula, one from Alexandria in space group I4/mmm."]}, "run_times": {"this_property": ["Our DFT code, r²SCAN single point with density of states (5 atoms, 11×11×11 k-mesh, 20×20×20 k-mesh for the density of states, spin-polarised): 32 s on 16 vCPUs (AMD EPYC)."]}}